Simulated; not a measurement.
{"compound": "C8H18S2Te", "formula": "C8H18S2Te", "g_per_mol": 306.0, "smiles": "CC(C)(C)S[Te]SC(C)(C)C", "crystal": "The start is a measured structure (at 195 K, Holger Fleischer et al., 1999, doi:10.1021/ic990104e; COD 4322181). As it's used here, it's in C2/c and is made of molecules, with 2 C8H18S2Te in a primitive cell.", "method": "Plane-wave PAW DFT in VASP 6.6.1, at 520 eV, without spin–orbit coupling. rev-vdW-DF2 relaxed the crystal, with its cell and in its starting symmetry unless a mode at Γ proved clearly unstable, and the free molecule. r²SCAN-D4, r²SCAN+rVV10 and, in all but the dearest crystals, PBE0-D4 are single points on those structures. The compound is taken to stay this crystal and to evaporate whole: melting, other crystal forms, the loss of a ligand and decomposition weren't calculated, so a value doesn't show that it can be sublimed. Each molecule is in a cube that keeps it over 9 Å from its images, with a dipole correction. The crystal's k-mesh is 2×2×2 for its energies, in a primitive cell of 8.8×9.4×9.4 Å. PBE0's exact exchange is cut off at 7 Å in both phases. No larger or smaller molecule was tried in the vapour. Every method shares rev-vdW-DF2's harmonic vibrations. The crystal has no thermal expansion or disorder, which overstates the entropy of sublimation and the pressure. The gas is ideal, with one conformer and any mirror image. Above its melting point the real pressure is the liquid's, which is lower. The vibrations come from finite differences, of 0.007 Å in the gas and 0.007 Å in the crystal, in a cell of 232 atoms at one k-point, with Phonopy and no dipole–dipole correction. Imaginary modes count as real, and none as under 8 cm⁻¹. By our own approximation, each group that can turn has a weak further spring, so that its entropy tends to a free rotor's and doesn't grow without limit.", "known_errors": ["In a check against measurements, rev-vdW-DF2 met our marks for enthalpies and temperatures, but missed our mark for changes between like compounds. They're mostly halides, carbonyls, cyclopentadienyls and β-diketonates, with no amide or alkoxide. Some vibrations, single points and gases' shapes were redone after its first scores.", "On 69 measured crystals the enthalpy's mean error was 13% in rev-vdW-DF2, 13% in r²SCAN-D4, 19% in r²SCAN+rVV10 and 11% in PBE0-D4, with biases of +8%, +3%, +17% and +3%. Part of that is the measurements', as two of one compound differ by 13% on average, in the 39 that have several. In rev-vdW-DF2 the change between 92 like pairs was off by 14 kJ/mol (81% of its mean size), with the right sign in 40 of the 53 changes of 10 kJ/mol or more.", "On 29, the kelvins at which a measured pressure is reached were off by 8%, 12%, 8% and 12%, in that order of methods, and the pressures by a mean 1.0, 1.6, 1.0 and 1.7 powers of ten. For the 16 metal-organics, hypothetical packings included, log10 of the calculated pressure over the measured one averaged +1.2, +1.9, +0.1 and +2.4, and 9 M(acac)3's entropies of sublimation were 12 to 20% too high, which r²SCAN+rVV10's high enthalpies offset.", "Hypothetical packings were off by 24% in 25 enthalpies and 15% in 6 temperatures, in rev-vdW-DF2. The worst temperature, ZrBr4's, was off by -44%.", "A second DFT program, our DFT code, repeated 44 early crystals' static energies on the same structures. It differed by a mean 1.5% in r²SCAN+rVV10, but was always lower in rev-vdW-DF2: by 4 to 7% for compounds with carbon, and by up to 18% for halides.", "In small crystals, 680 eV (six tested) or finer grids (five) moved the static energies by 0.6% at most. Another 3 Å on the least vacuum and the mesh's least repeat (eleven) moved them by up to 0.3%, or 2% in SbI3. A larger cell for the vibrations moved six crystals' entropies by up to 1.6%, and their lowest optical modes by up to 7%, but in 39 whose first cell had forces of over 0.04 eV/Å it moved the entropy by up to 6%, and in 17 of those a low mode by 10 to 58%. ", "For a random 30 early molecules of over 35 atoms, a longer search of the gas's shapes, from another seed, gained at most 0.6 kJ/mol (0.3% of the static energy). "], "spin": {"net_unpaired_electrons": "0", "about": "No other spin of the crystal's own molecule was calculated."}, "sublimation": [{"change": "C8H18S2Te, crystal → C8H18S2Te, gas", "static_energy_kJ_per_mol": {"rev-vdW-DF2": 110.0, "r²SCAN-D4": 90.7, "r²SCAN+rVV10": 103.7, "PBE0-D4": 95.7, "range": "19.3 kJ/mol, 19% of their mean size"}, "enthalpy_at_298_K_kJ_per_mol": {"rev-vdW-DF2": 105.4, "r²SCAN-D4": 86.2, "r²SCAN+rVV10": 99.2, "PBE0-D4": 91.2, "range": "19.2 kJ/mol, 20% of their mean size"}, "entropy_at_298_K_and_1_bar_J_per_mol_K": 223, "zero_point_change_kJ_per_mol": -2.9}], "vapour_pressure_over_the_crystal": {"°C": [25, 50, 100, 150], "log10_Pa": {"r²SCAN-D4": [1.5, 2.7, 4.5, 5.9], "r²SCAN+rVV10": [-0.8, 0.6, 2.7, 4.3], "PBE0-D4": [0.6, 1.9, 3.8, 5.3]}, "K_at_which_it_is_133_Pa_(1_Torr)": {"rev-vdW-DF2": 380, "r²SCAN-D4": 311, "r²SCAN+rVV10": 358, "PBE0-D4": 329, "range": "69 K, 20% of their mean size"}}, "parts_of_the_first_static_energy_kJ_per_mol": {"parting_the_rigid_molecules_in_rev-vdW-DF2": 117.9, "their_relaxing_in_the_gas_in_rev-vdW-DF2": -7.9, "the_D4_term_of_r²SCAN-D4": 59.1, "the_D4_term_of_PBE0-D4": 104.6}, "in_rev-vdW-DF2": {"mean_bonds_Å": {"measured": {"Te–S": 2.391}, "relaxed_crystal": {"Te–S": 2.45}, "gas": {"Te–S": 2.398}}, "crystal": {"density_g_per_cm3": 1.729, "short_contacts_between_molecules_Å": {"Te···S": 3.41, "H···H": 2.24, "Te···H": 3.1}, "lowest_optical_modes_at_Γ_cm-1": "37 43 44 45 58 59 68 68 72 80 84 88", "space_group": "C2/c", "hall_symbol": "-C 2yc", "cell_Å_and_degrees": [15.763, 10.093, 8.806, 90.0, 122.951, 90.0], "fractional_sites": "Te 0.0000 0.5383 0.2500; S 0.9978 0.6917 0.0323; C 0.2065 0.6473 0.1989; C 0.1242 0.8393 0.9854; C 0.6532 0.3490 0.2950; C 0.1294 0.7587 0.1376; H 0.2059 0.5836 0.3001; H 0.1906 0.5853 0.0835; H 0.2832 0.6894 0.2619; H 0.1059 0.7767 0.8687; H 0.0677 0.9193 0.9386; H 0.6987 0.3855 0.0375; H 0.7304 0.3893 0.3570; H 0.5997 0.4325 0.2485; H 0.1496 0.7951 0.3999"}, "gas": {"C8H18S2Te": {"search": "The learned potential OrbMol-v2 relaxed 24 shaken starts, with any groups turned, and no other isomer tried. DFT relaxed the shape that it has in the crystal's start, and the potential's lowest. They ended within 0.3 kJ/mol.", "dipole_D": 0.6, "symmetry_within_0.3_Å": {"symmetry_number": 2, "is_chiral": true}, "lowest_modes_cm-1": "31 38 39 68 104 131 132 226 226 231 236 269", "structure_Å": "Te -0.351 -0.850 -0.537; S 1.891 -0.380 0.171; S -1.623 1.029 0.238; C 1.815 -2.512 1.990; C 3.500 -0.664 2.287; C 1.077 -0.261 2.846; C -2.081 1.867 -2.397; C -2.329 3.500 -0.497; C -0.035 2.786 -1.252; C 2.047 -1.004 1.931; C -1.489 2.356 -1.077; H 0.787 -2.765 1.689; H 2.515 -3.048 1.333; H 1.961 -2.870 3.024; H 4.208 -1.174 1.616; H 3.683 0.419 2.232; H 3.706 -0.995 3.318; H 1.230 -0.587 3.889; H 1.231 0.827 2.793; H 0.032 -0.472 2.574; H -1.510 1.014 -2.794; H -3.130 1.559 -2.273; H -2.041 2.677 -3.145; H -3.375 3.192 -0.342; H -1.921 3.850 0.463; H -2.322 4.348 -1.202; H 0.021 3.616 -1.977; H 0.400 3.123 -0.299; H 0.582 1.958 -1.635"}}}, "run_times": ["r²SCAN single point on a molecule, to choose its spin, in VASP (29 atoms): 46 s on 16 vCPUs (AMD EPYC).", "rev-vdW-DF2 relaxation of a crystal and its cell in VASP (58 atoms): 147 s on 16 vCPUs (AMD EPYC).", "rev-vdW-DF2 force constants of a crystal by finite differences in VASP, 3 runs (232 atoms): 2,396 to 2,967 s each on 32 vCPUs (AMD EPYC, Intel Xeon).", "phonons and free energies from the force constants, in Phonopy (58 atoms): 5 s on 4 vCPUs (Intel Xeon).", "single points on a crystal, up to r²SCAN+rVV10, in VASP (58 atoms): 100 s on 16 vCPUs (AMD EPYC).", "single points on a crystal, up to PBE0, in VASP (58 atoms): 831 s on 16 vCPUs (AMD EPYC).", "rev-vdW-DF2 single point on a molecule in its crystal's shape, in VASP (29 atoms): 86 s on 16 vCPUs (AMD EPYC).", "a search of a molecule's shapes, with the learned potential OrbMol-v2 (29 atoms): 27 s on 8 vCPUs (Intel Xeon).", "rev-vdW-DF2 relaxation of a molecule in VASP, 2 runs (29 atoms): 246 to 286 s each on 16 vCPUs (AMD EPYC, Intel Xeon).", "rev-vdW-DF2 force constants of a molecule by finite differences in VASP, 2 runs (29 atoms): 1,479 to 1,711 s each on 16 vCPUs (AMD EPYC).", "single points on a molecule, up to r²SCAN+rVV10, in VASP (29 atoms): 259 s on 16 vCPUs (Intel Xeon).", "single points on a molecule, up to PBE0, in VASP (29 atoms): 190 s on 16 vCPUs (Intel Xeon)."]}